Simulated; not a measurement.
{"formula": "CuAg14In", "space_group": "Amm2", "property": "plasma frequency and Fermi velocity", "method": {"name": "r²SCAN", "program": "The DFT code and BoltzTraP2 26.3.1", "known_error": "In our tests on 28 metals, its plasma frequencies missed the measured ones by 13% in the median and were mostly too high, most of all in the magnets Fe and FeSn, at 1.7 and 2.6 times the measured."}, "notes": ["BoltzTraP2 interpolated the bands from 12909 irreducible k-points. The sums over the Fermi surface are at 300 K, without spin–orbit coupling. The plasma frequency is Drude's, unscreened. All electrons are taken to have one mean free path λ, which isn't calculated. Correlations that make electrons heavier are left out."], "structure": {"cell": {"a": 9.463, "b": 5.776, "c": 10.073}, "sites": [["Cu", "2a", 0, 0, 0], ["Ag", "2b", 0.5, 0, 0.1668], ["Ag", "2b", 0.5, 0, 0.668], ["Ag", "4c", 0.2461, 0, 0.8354], ["Ag", "4c", 0.2534, 0, 0.3324], ["Ag", "4d", 0, 0.2482, 0.2485], ["Ag", "4e", 0.5, 0.249, 0.9181], ["Ag", "8f", 0.2479, 0.2465, 0.083], ["In", "2a", 0, 0, 0.4979]], "relaxed_in": "r²SCAN", "starting_structure": "a calculated one from the Alexandria database"}, "values": {"plasma_frequency_eV": 7.27, "rms_fermi_velocity_1e5_m_per_s": 11.6, "resistivity_times_mean_free_path_1e-16_ohm_m2": 11.4, "lowest_plasma_frequency_eV": 7.1, "highest_plasma_frequency_eV": 7.44, "resistivity_times_mean_free_path_along_best_axis_1e-16_ohm_m2": 11.0, "resistivity_times_mean_free_path_along_worst_axis_1e-16_ohm_m2": 11.8}, "ground_state": {"method": "r²SCAN", "program": "dft", "energy_above_hull_meV_per_atom": 25, "magnetic_order": "none"}, "notes_on_the_results": {"notes": ["The plasma frequency is 7.44 eV along a, 7.28 along b and 7.10 along c, with a root mean square of 7.27. On their own k-mesh, these sums have 0.26 states per eV and atom at the Fermi level.", "The resistivity times λ is 11.0 × 10⁻¹⁶ Ω m² along a, 11.3 along b and 11.8 along c, with a harmonic mean of 11.4."]}, "run_times": {"this_property": ["r²SCAN single point with band energies, 51 runs (16 atoms, 180 k-points): from 26 s (bands at 63 k-points) to 3.8 min (bands at 562 k-points) on 16 vCPUs, summing to 1.7 h.", "BoltzTraP2, band interpolation and Boltzmann transport, 5 runs (16 atoms): from 10 s (5 bands, 63 irreducible k-points) to 40 s (6 bands, 2,371 irreducible k-points) on 4 vCPUs (AMD EPYC), summing to 86 s.", "BoltzTraP2, band interpolation and Boltzmann transport, 2 runs (16 atoms, 6 bands): 3.1 min (6,472 irreducible k-points) and 14 min (12,909 irreducible k-points) on 32 vCPUs (Intel Xeon).", "Together these used 37 vCPU-hours."]}}